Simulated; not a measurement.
{"formula": "LiAgPuF6", "space_group": "P-31c", "property": "magnetic ground state among collinear orders", "method": {"name": "r²SCAN+U (U = 1 eV on Pu)", "program": "dft", "known_error": "Our tests don't give its error for the magnetic order of a compound of Np or Pu, and it can choose the wrong order, or give one to a crystal that really has none."}, "notes": ["The moments are spins alone, and a site's is that within a sphere whose radius is about 0.4 of its atom's shortest bond.", "The values with spin–orbit coupling rest on a further run, with no atom moved and the spins started along c. All the others leave it out. A small change in an actinide's spin doesn't show that the coupling matters little.", "The moments on plutonium are the spins alone, without the orbital moment, which opposes the spin and is usually as large or larger. The real moments on plutonium, and their order, may be quite different, or they may vanish."], "caution": "Some of these results are doubtful; see the notes after them.", "values": {"magnetic_order": "ferromagnetic", "kind_of_order_is_decided_in_this_method": false, "net_moment_μB_per_formula_unit": 4.0, "magnetisation_T": 0.35, "site_moments_μB": {"Pu": 3.52}, "with_spin_orbit": {"sizes_of_spin_moments_μB": {"Pu": 3.37}, "net_spin_moment_μB_per_formula_unit": 3.86}, "without_it_on_the_same_k_points": {"sizes_of_spin_moments_μB": {"Pu": 3.52}, "net_spin_moment_μB_per_formula_unit": 4.0}, "list_of_orders": [{"order": "parallel spins", "energy_meV_per_magnetic_atom": 0}, {"order": "spins opposed in none of the Pu–Pu pairs at 5.56 Å and half at 5.88 Å", "energy_meV_per_magnetic_atom": 0.0}, {"order": "spins opposed in half of the Pu–Pu pairs at 5.56 Å and half at 5.88 Å", "energy_meV_per_magnetic_atom": 0.0}, {"order": "spins opposed in half of the Pu–Pu pairs at 5.56 Å and none at 5.88 Å", "energy_meV_per_magnetic_atom": 0.0}, {"order": "spins opposed in all of the Pu–Pu pairs at 5.56 Å and half at 5.88 Å", "energy_meV_per_magnetic_atom": 0.1}]}, "structure": {"cell": {"a": 5.604, "c": 9.848}, "sites": [["Li", "2c", "1/3", "2/3", 0.25], ["Ag", "2b", 0, 0, 0], ["Pu", "2d", "2/3", "1/3", 0.25], ["F", "12i", 0.0175, 0.3709, 0.1384]], "relaxed_in": "r²SCAN+U (U = 1 eV on Pu)", "starting_structure": "a calculated one from the Alexandria database"}, "ground_state": {"method": "r²SCAN+U", "program": "dft", "energy_above_hull_meV_per_atom": 88}, "notes_on_the_results": {"notes": ["By their coarse meshes of k-points, the list's energies can be several meV off.", "The lowest orders that were compared lie within 1 meV per magnetic atom of each other, so in this method the crystal would order only below about 10 K, if at all, unless other pairs of spins couple more strongly.", "The magnetic order is undecided, since the lowest states are too close to rank with confidence. One of them has opposed spins and no net moment, and the values are for another.", "This is the lowest state found from ten collinear starts. The list's distances and energies, per Pu, are from rougher runs with fewer k-points, on the structure relaxed from parallel spins. The list leaves out further states, from +0.1 up.", "An order of the f orbitals strains the crystal by up to 1.7% and shifts atoms by up to 0.06 Å, which is averaged out in the structure that is given.", "The electrons with a U may settle in several states, and this is the lowest that a search found in this cell. The orbitals with a U have less symmetry than the starting structure, and the atoms were free to follow. An order of f orbitals can distort a crystal far more here than it really does. A run that starts from free atoms' orbitals, with high parallel spins, ends instead in another insulating state. That lies 15 meV per atom above the lowest state that a search of the orbitals finds, with both on a starting guess that a learned potential had relaxed and DFT hadn't."]}}